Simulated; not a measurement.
{"formula": "AcRhSbO", "space_group": "P4/nmm", "property": "electric field gradients and quadrupole couplings", "method": {"name": "r²SCAN", "program": "dft", "known_error": "In our tests on 74 crystals, none a known magnet or with a U, 83 quadrupole couplings lay typically 10% from the measured ones, but small ones can be far off, and in four salts with nearly degenerate d orbitals Fe's Mössbauer splittings were mostly 1.6 to 3 times too large."}, "notes": ["The gradients are for atoms at rest. Vzz is the tensor's principal value of largest size. A coupling is the size of eQVzz/h, for the isotope's tabulated quadrupole moment Q (Stone, IAEA, INDC(NDS)-0833, 2021).", "Spin–orbit coupling is left out, which can move the gradients at and beside Sb. In our tests it moved some heavy elements' by next to nothing, and Bi's in Bi₂Se₃ by over half.", "We haven't compared a gradient at Ac with measurement, so the known error doesn't cover it.", "The gradients are those of the magnetic state, whose order, uneven filling of the orbitals or slight distortion can give a site a gradient or an asymmetry that the structure's symmetry forbids. Where it makes a site's atoms differ, the largest is given. An NQR line leaves out the hyperfine field of that order, which would split it."], "caution": "Some of these results are doubtful; see the notes after them.", "values": {"sites": {"Ac": {"Vzz_1e21_V_per_m2": 16.6, "asymmetry": 0.0}, "Rh": {"Vzz_1e21_V_per_m2": 0.94, "asymmetry": 0.0}, "Sb": {"Vzz_1e21_V_per_m2": -4.61, "asymmetry": 0.0, "Vzz_axis": "along c", "isotope": "121Sb", "quadrupole_coupling_size_MHz": 60.6, "highest_NQR_line_MHz": 18.2}, "O": {"Vzz_1e21_V_per_m2": 0.65, "asymmetry": 0.0, "isotope": "17O", "quadrupole_coupling_size_MHz": 0.405, "highest_NQR_line_MHz": 0.121}}}, "structure": {"origin_choice": 2, "cell": {"a": 4.353, "c": 9.11}, "sites": [["Ac", "2c", 0.25, 0.25, 0.3664], ["Rh", "2a", 0.75, 0.25, 0], ["Sb", "2c", 0.25, 0.25, 0.8458], ["O", "2b", 0.75, 0.25, 0.5]], "relaxed_in": "r²SCAN", "starting_structure": "a calculated one from the Alexandria database"}, "ground_state": {"method": "r²SCAN", "program": "dft", "energy_above_hull_meV_per_atom": 0, "magnetic_order": "ferromagnetic", "kind_of_order_is_decided_in_this_method": false}, "notes_on_the_results": {"notes": ["By Löwdin's projections, Sb's p orbital along the axis of Vzz holds 1.15 electrons, and the two across it 1.13 each on average. These counts move charge from anions to cations, so they compare only between sites with like neighbours, and to about 0.03 electron. In our tests an imbalance of under 0.2 electron followed the gradient poorly.", "At Ac, Rh and O, a coarser mesh of k-points may change the gradient by up to a quarter, or by 0.04 × 10²¹ V/m² where it is small.", "The remaining notes are on the crystal's structure and ground state.", "The magnetic order is undecided, since the lowest states are too close to rank with confidence. DFT often gives a metal weak moments that the real one lacks, so this one's may not be real."]}, "run_times": {"this_property": ["r²SCAN single point with electric field gradients, 2 runs (8 atoms, spin-polarised): 53 s (1,152 k-points) and 63 s (2,366 k-points) on 16 vCPUs (Intel Xeon).", "r²SCAN single point (8 atoms, 512 k-points, spin-polarised): 1.9 min on 4 vCPUs (Intel Xeon).", "Together these used 38 vCPU-minutes."]}}